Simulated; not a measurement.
{"material": "amorphous As₄₀Ge₁₀Te₅₀", "nominal_atomic_percent": {"As": 40.0, "Ge": 10.0, "Te": 50.0}, "how_its_cells_were_made": "A learned potential (a NEP) cooled 6 melts of about 100 atoms (starting temperature 1200 K) at 0.7 K/ps, under 0.3 GPa, and another, PET-MAD, annealed them. VASP, in r²SCAN+rVV10 without spin, then relaxed each glass's atoms and volume at 0 K. The melts were cooled under a load, which was chosen to bring six trial glasses near their measured densities. So fast a quench leaves more disorder than a real glass has, and the composition may really crystallise or unmix.", "cell": "Number 4 of 6. One cell's values scatter about the glass's.", "atoms_in_the_cell": {"As": 40, "Ge": 10, "Te": 50}, "structure": {"method": "A learned potential's quench, last relaxed in r²SCAN+rVV10 by our DFT code.", "cubic_cell_side_angstrom": 14.677, "positions_angstrom": {"As": [[6.13, 6.85, 5.82], [10.4, 2.4, 6.94], [0.06, 10.02, 8.57], [7.25, 11.55, 10.13], [8.58, 5.58, 7.52], [12.6, 10.47, 5.71], [12.53, 7.97, 5.4], [12.5, 1.9, 4.09], [12.69, 1.73, 7.64], [9.43, 14.07, 8.05], [14.02, 5.32, 11.39], [0.91, 2.74, 9.72], [10.23, 1.25, 4.77], [5.8, 12.7, 0.92], [3.18, 2.52, 8.67], [1.18, 3.71, 11.98], [11.44, 10.59, 3.49], [8.76, 10.99, 1.59], [10.7, 2.94, 0.97], [0.0, 8.54, 2.55], [12.66, 13.98, 7.0], [7.6, 6.6, 0.78], [7.5, 11.56, 14.24], [10.52, 13.7, 5.82], [2.6, 12.98, 2.31], [0.44, 10.03, 0.59], [12.22, 8.23, 2.93], [8.96, 6.5, 2.81], [13.18, 11.27, 10.01], [13.67, 0.41, 10.98], [5.62, 8.06, 1.01], [3.84, 5.92, 2.25], [4.05, 3.51, 5.21], [6.13, 10.53, 6.93], [5.62, 12.42, 8.48], [7.07, 2.26, 9.77], [11.73, 9.46, 10.9], [14.43, 11.65, 12.09], [0.26, 4.95, 5.23], [2.29, 4.51, 3.76]], "Ge": [[5.52, 5.18, 4.07], [7.41, 14.57, 1.13], [0.5, 7.49, 11.86], [13.89, 0.01, 4.95], [9.13, 7.76, 13.95], [0.3, 12.95, 3.42], [7.1, 13.98, 7.25], [4.29, 13.0, 13.68], [7.69, 8.07, 4.25], [6.08, 9.64, 13.78]], "Te": [[6.86, 0.86, 3.55], [4.92, 14.44, 11.53], [1.96, 13.85, 14.53], [7.36, 2.03, 14.27], [0.42, 7.45, 5.95], [10.95, 4.91, 6.54], [0.48, 10.96, 5.12], [7.61, 13.91, 11.36], [5.68, 5.7, 13.21], [0.03, 5.07, 8.9], [12.07, 5.03, 0.04], [3.31, 14.48, 5.2], [7.88, 4.21, 3.57], [13.14, 8.69, 12.99], [10.59, 9.79, 0.0], [3.56, 10.17, 6.62], [9.2, 7.87, 8.71], [6.83, 13.05, 4.79], [8.34, 4.51, 9.9], [1.87, 8.71, 9.98], [1.7, 13.04, 10.95], [12.26, 7.67, 9.09], [12.48, 13.42, 12.66], [7.51, 8.36, 12.0], [6.47, 1.89, 7.24], [9.5, 11.56, 8.79], [3.35, 4.87, 7.44], [6.16, 9.75, 2.92], [9.46, 9.64, 5.31], [12.62, 1.25, 1.58], [11.71, 1.88, 10.07], [9.95, 1.77, 13.43], [10.33, 5.79, 12.76], [13.16, 5.15, 3.35], [3.75, 7.77, 5.19], [0.45, 6.3, 1.18], [4.58, 3.1, 10.85], [2.12, 7.64, 13.92], [2.72, 10.41, 1.93], [9.77, 13.5, 1.46], [1.23, 1.27, 6.15], [4.07, 10.67, 12.47], [14.37, 1.83, 13.08], [4.27, 5.88, 10.78], [6.29, 8.61, 8.71], [1.25, 12.39, 8.23], [13.42, 11.98, 1.58], [3.92, 1.49, 2.81], [1.3, 2.56, 2.34], [4.16, 4.08, 0.37]]}}, "density": {"method": "The volume that VASP's r²SCAN+rVV10 gave after the learned potential's quench.", "known_error": "It was about 4% under the measured density in 32 chalcogenide glasses and films.", "g_per_cm3": 5.31}, "thermal_conductivity": {"method": "Calculated by the harmonic theory of Allen and Feldman, in r²SCAN+rVV10 without spin, by our plane-wave PAW DFT code. That relaxed the cell's atoms again at its volume, to 0.003 eV/Å, and found its force constants by perturbation theory, at 300 eV and Γ. They were interpolated to 4×4×4 wavevectors, with the long-ranged forces of the Born charges. A mode's diffusivity sums its couplings to the others by the heat flux, and we gave that sum's delta function a Gaussian's standard deviation of 0.32 meV, which is four spacings of the lower half of the modes. The modes have Bose–Einstein statistics, and the structure is frozen at every temperature. Anharmonicity, the long free paths of sound waves, any electrons' heat and a film's interfaces are left out.", "known_error": "It usually reads low, and it failed its check on changes. For about 35 chalcogenide glasses and films at room temperature, it gave a median of about 0.75 of the measured value, and 0.6 to 1.15 for eight in ten. Most bulk selenides read about 0.7, as did Ge₂Sb₂Te₅, the best-measured film, while one laboratory's films and two Te-rich glasses mostly read high. It followed the changes among bulk Ge–Ga–Se glasses, but among like tellurides it did worse than assuming none. Other temperatures are unchecked, and many such glasses soften or crystallise below 600 K.", "at_300_k_w_per_m_k": 0.132, "along_x_y_and_z_at_300_k_w_per_m_k": [0.138, 0.135, 0.122], "by_temperature_w_per_m_k": {"100 K": 0.123, "150 K": 0.128, "200 K": 0.13, "250 K": 0.131, "300 K": 0.132, "400 K": 0.132, "500 K": 0.132, "600 K": 0.133}}, "dielectric_response": {"method": "Perturbation theory in r²SCAN+rVV10 by our DFT code, on one shifted k-point, with the ions' part from the harmonic modes at Γ. One soft mode can dominate that part in a cell.", "known_error": "These weren't checked against measurements, and defect levels in a quenched cell's gap can inflate them. In 99 chalcogenide cells the electronic constant was a median 6% above that of a method in VASP, and the static one 9%. In this cell, the program warned that the k-points may be too few for this response.", "electronic_dielectric_constant": 17.1, "static_dielectric_constant": 30.2, "mean_born_charges_e": {"As": 0.57, "Ge": 1.92, "Te": -0.84}}, "run_times": ["r²SCAN+rVV10 relaxation, perturbation theory with a field and Allen–Feldman sums in our DFT code (100 atoms): 1,231 s on 16 vCPUs (AMD EPYC)."]}